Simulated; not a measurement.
{"formula": "Tl3YI6", "space_group": "C2", "property": "spin–orbit splittings at the band edges", "method": {"name": "r²SCAN with spin–orbit coupling", "program": "dft", "known_error": "In our tests on 11 semiconductors with no atom heavier than tellurium, r²SCAN's split-off energies were typically 5% under the measured ones (in Carrier and Wei, arXiv:cond-mat/0403409), while its gaps are usually too narrow, and its spin splittings have had only one test against measurement (Sakano et al., arXiv:1205.3005)."}, "notes": ["The bands, and so the gap, were made self-consistent with spin–orbit coupling, with no atom moved.", "Coordinates of k are in the reciprocal axes of the conventional cell.", "The remaining notes are on the crystal's structure and ground state.", "The gap of a halide in r²SCAN+rVV10 is typically 25 to 35% too narrow, by our tests.", "With spin–orbit coupling a gap in r²SCAN+rVV10 is usually too narrow, so it needn't be nearer the real one than the gap without."], "values": {"r²SCAN_gap_without_the_coupling_eV": 2.94, "r²SCAN_gap_with_the_coupling_eV": 2.54, "valence_top_at": "near k = (0.04, 1, −0.04)", "conduction_bottom_at": "Γ", "valence_spin_splitting_meV": 19, "valence_spin_splitting_coefficient_α_eV_Å": 0.28, "conduction_spin_splitting_meV": 0, "conduction_spin_splitting_coefficient_α_eV_Å": 0.11}, "structure": {"cell": {"a": 8.304, "b": 14.623, "c": 7.904, "beta": 112.82}, "sites": [["Tl", "2a", 0, 0, 0], ["Tl", "2a", 0, 0.3413, 0], ["Tl", "2b", 0, 0.8461, 0.5], ["Y", "2a", 0, 0.6691, 0], ["I", "4c", 0.2145, 0.6677, 0.763], ["I", "4c", 0.2436, 0.8137, 0.2461], ["I", "4c", 0.2358, 0.5255, 0.2515]], "relaxed_in": "r²SCAN+rVV10", "starting_structure": "a calculated one, made by putting other elements into a structure from the Materials Project or the Crystallography Open Database and relaxing it with the learned potential PET-OMat"}, "ground_state": {"method": "r²SCAN+rVV10", "program": "dft", "energy_above_hull_meV_per_atom": 42, "magnetic_order": "none"}, "notes_on_the_results": {"notes": ["Without the coupling, neither edge is a threefold level that lies clear of the other bands, so no split-off energy is given.", "Spins at the valence edge: the band's two branches lie 19 meV apart. The edge lies 0.039 Å⁻¹ from the zone-boundary point k = (0, 1, 0), where time reversal makes them meet, and 3.8 meV higher than the band there. Near that point they part by 2αk, with a linear coefficient α of 0.28 eV Å roughly along [1 0 0], 0.12 roughly along [1 0 3], and next to nothing at right angles to both. The spins turn the opposite way to k as k goes round the point, in Dresselhaus's pattern. Their component along any one axis makes up at most 88% of their squared length, with each direction of k weighted by its splitting squared. Rashba's pattern makes up 4% of the spins' squared length, with the same weights.", "Spins at the conduction edge: the band's two branches lie within 1 meV of each other. Near Γ they part by 2αk, with a linear coefficient α of 0.11 eV Å roughly across [2 0 3] and under 0.05 along it. The spins point towards the point or away from it, in a radial pattern, one way where k lies along [3 0 2] and the other way where it lies across that. Their component along any one axis makes up at most 58% of their squared length, with each direction of k weighted by its splitting squared. But the spin–orbit field that splits the branches keeps less to one axis than the spins do, since they follow it more fully along some axes than along others. The field's share, which is the largest α² over the sum of α² along α's three principal axes, is 51%, and counts as the overall share. Rashba's pattern makes up 3% of the spins' squared length, with the same weights.", "The remaining notes are on the crystal's structure and ground state.", "Another structure of this formula, one built by analogy with a form of Tl₃BiI₆, in space group P2_1/c, lies 34 meV per atom below the crystal."]}, "run_times": {"this_property": ["r²SCAN single point, 2 runs (10 atoms): 21 s (3×3×3 k-mesh) and 47 s (108 k-points) on 4 vCPUs (Intel Xeon).", "r²SCAN single point with band energies (10 atoms, 3×3×3 k-mesh, bands at 67 k-points): 15 s on 16 vCPUs (Intel Xeon).", "r²SCAN single point with band energies (10 atoms, 3×3×3 k-mesh, bands at 10 k-points): 24 s on 4 vCPUs (Intel Xeon).", "r²SCAN+SOC single point with band energies (10 atoms, 3×3×3 k-mesh, with a search for the band edges over many further k-points): 1.9 min on 16 vCPUs (Intel Xeon).", "Together these used 41 vCPU-minutes."]}}